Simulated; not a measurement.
{"formula": "Y5Zn2Ga", "space_group": "I4/mcm", "property": "magnetic ground state among collinear orders", "method": {"name": "r²SCAN", "program": "dft", "known_error": "On metals with no moment on V to Ni or in an f shell in our tests, it told rightly whether a magnet has a net moment or is an antiferromagnet in 4 of 7, gave moments to 7 of 18 that have no magnetic order, and made weak magnets' moments several times too large. Its competing phases and elements may have used any of our builds. Put on one zero, their energies agreed within 0.13 meV per atom in nine of ten, but about one magnetic run in fifty ended in another state."}, "notes": ["The moments are spins alone, and a site's is that within a sphere whose radius is about 0.4 of its atom's shortest bond.", "A label such as Y2 counts that element's sites, in the structure's order.", "The polarisation is averaged over about 0.1 eV.", "This is the lowest state found from seven collinear starts."], "caution": "Some of these results are doubtful; see the notes after them.", "values": {"magnetic_order": "ferromagnetic", "kind_of_order_is_decided_in_this_method": false, "net_moment_μB_per_formula_unit": 0.38, "magnetisation_T": 0.022, "site_moments_μB": {"Y2": 0.04, "Ga": 0.04}, "spin_polarisation_at_fermi_level_percent": 7}, "structure": {"cell": {"a": 7.414, "c": 14.965}, "sites": [["Y", "4c", 0, 0, 0], ["Y", "16l", 0.1695, 0.6695, 0.15], ["Zn", "8h", 0.3806, 0.8806, 0], ["Ga", "4a", 0, 0, 0.25]], "relaxed_in": "r²SCAN", "starting_structure": "a calculated one from the Alexandria database"}, "ground_state": {"method": "r²SCAN", "program": "dft", "energy_above_hull_meV_per_atom": 30}, "notes_on_the_results": {"notes": ["Its moments are too faint for the states to be ranked, so the kind of order isn't decided.", "DFT often gives a metal weak moments that the real one lacks, so this one's may not be real."]}}